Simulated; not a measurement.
{"material": "amorphous SiO₂/largely crystalline HfO₂ with an oxide layer of 75% V and 25% Sr", "family": "dipole layers between amorphous silica and largely crystalline hafnia", "design": {"dopant": "V", "codopant": "Sr", "share": 25}, "added_cations_1e14_per_cm2": {"Sr": 1.81, "V": 5.44}, "method": "Learned potentials made this structure. NEP89 quenched the two films, and PET-MAD relaxed them, and then, with every mass set to 25 u, melted the middle of the stack at 5000 K, held it at 3200 K for 4.5 ps, cooled it to 1400 K in 9 ps and then to 100 K, and relaxed it. r²SCAN at 500 eV (PAW, Γ point, dipole correction) then relaxed it for up to 12 steps, towards 0.12 eV/Å. Atoms tagged 0 stayed where the potentials put them, and those tagged 2 moved as one body. The undoped stacks' and crystalline oxides' values were calculated beforehand in the DFT code, with the same PAW files. A threshold shift is the vacuum step of a blank, which is the same stack with a layer of HfO₂, less this stack's.", "check_against_measurements": "This method missed its check: for six elements, differences between mean shifts were 0.32 V off, where 0.25 was allowed and predicting no change gives 0.44. That supports a large change's direction, and not its size. The other quantities are unchecked. Measured with Sr alone, in other stacks: the most negative of five caps of unknown dose (Kirsch et al., Applied Physics Letters, 2008), whose shifts were 0.25 to 0.6 V in size (Sivasubramani et al., VLSI Symposium 2007). No measured shift was compared for V.", "limits": "There is no silicon channel, gate metal or fixed charge, and the layer was put at the interface by hand. The potentials have no explicit long-range electrostatics. PET-MAD's energies favour large dipoles more than r²SCAN's do, so it probably exaggerates differences between layers. The slab's free faces can set its gap. The melt's height is fixed by an assumed volume for each oxide, which the added thickness mostly repeats.", "note": "This is one small glass. Its step scatters from glass to glass by 0.6 to 1.2 V, depending on the layer, so only the mean of many is a prediction. A state's shares are as the DFT code divides it among the atoms, and another division would give other shares.", "zero_of_the_shifts": "The blank only adds HfO₂ to HfO₂, which should shift nothing, yet its vacuum step lies 0.26 ± 0.05 V from that of the stack with no layer, for an unknown cause. So the zero of these shifts is unsure by about that much, and those from the blank were mostly more negative than the measured ones.", "threshold_shift_of_all_cells_V": {"mean": -0.378, "standard_error": 0.071, "cells": 126, "mean_from_the_stack_with_no_layer": -0.111}, "r2SCAN": {"vacuum_step_hafnia_less_silica_eV": -0.334, "slab_gap_eV": 1.923, "highest_filled_state_shares": {"Si": 0.0, "O": 0.95, "Hf": 0.04, "V": 0.0, "Sr": 0.0}, "lowest_empty_state_shares": {"Si": 0.0, "O": 0.26, "Hf": 0.01, "V": 0.72, "Sr": 0.0}, "threshold_shift_V": -0.287, "largest_force_left_eV_per_angstrom": 0.117, "dopants": {"Sr": {"effective_coordination_number": 4.17, "oxygen_bond_angstrom": 2.493, "share_of_its_oxygens_on_Si": 0.33, "share_of_its_oxygens_on_Hf": 0.33}, "V": {"effective_coordination_number": 3.73, "oxygen_bond_angstrom": 1.721, "share_of_its_oxygens_on_Si": 0.13, "share_of_its_oxygens_on_Hf": 0.61}}, "Si_O_Si_bridges": 45, "oxygens_on_one_Si": 6, "O_O_bonds": 0}, "structure_from_the_learned_potentials": {"cell_angstrom": [10.5, 10.5, 30.0], "elements": "Si O O Si Si O O O O Si O O O Si O Si O Si O O O O Si O Si Si Si Si O O Si O O O Si Si Si Si O O O O Si O O O Si O O O O O O O O Si O O O O O O O O O Si O Si O Si O Si O O O Hf O O Hf O Hf Hf Hf O O Hf Hf O Hf O O O Hf O Hf O O O O O Hf Hf O O Hf O Hf O O O O O O Hf Hf O O Hf O O O O O Hf O Hf O O O Hf O Hf O O O Hf Hf O O Hf O O O O O O O O O O V O O O O Sr O O V V O O O V Sr V O O V", "tags": "0111101011101010110111000111001100110100100001010011111111011110001000012122112121212112222112111121222122111121111221221211222222122112121121211111111111111111111111111", "positions_angstrom": [[6.169, 8.598, 8.538], [0.671, 2.748, 11.877], [10.008, 3.268, 9.558], [0.267, 9.164, 11.212], [8.281, 4.87, 13.068], [3.147, 6.063, 6.779], [2.799, 5.974, 11.571], [7.966, 6.501, 6.036], [5.438, 8.195, 9.945], [8.373, 7.769, 12.109], [5.497, 9.408, 17.293], [3.481, 0.656, 8.199], [6.721, 4.376, 13.153], [1.668, 5.991, 7.469], [6.956, 8.593, 12.075], [1.436, 3.488, 6.17], [5.359, 7.827, 15.04], [1.549, 1.439, 12.294], [7.749, 8.847, 8.73], [1.331, 5.254, 13.715], [5.108, 1.286, 10.232], [0.988, 0.043, 11.632], [9.06, 3.06, 6.516], [9.16, 4.525, 7.16], [2.323, 1.757, 8.387], [10.3, 3.848, 11.012], [5.326, 4.815, 12.417], [1.597, 6.446, 10.566], [2.502, 4.258, 5.157], [5.231, 5.897, 5.379], [8.958, 7.986, 9.32], [8.872, 4.117, 11.759], [0.892, 1.212, 8.908], [1.892, 6.64, 8.949], [5.581, 7.836, 11.516], [0.118, 5.306, 14.836], [6.396, 6.218, 6.523], [4.169, 8.3, 14.084], [6.425, 4.864, 7.46], [9.197, 1.808, 7.549], [9.294, 4.513, 14.273], [5.918, 7.503, 7.379], [6.14, 3.351, 6.883], [2.119, 2.193, 6.834], [5.834, 2.175, 7.953], [3.044, 2.817, 9.458], [3.899, 4.96, 5.806], [4.463, 8.487, 12.463], [10.445, 3.09, 5.575], [4.702, 3.563, 6.134], [2.894, 7.272, 14.045], [3.081, 1.71, 11.819], [1.246, 7.874, 11.27], [0.479, 5.304, 10.792], [5.669, 6.225, 11.672], [4.004, 2.437, 10.735], [4.892, 3.645, 11.353], [8.951, 0.934, 10.069], [7.493, 2.953, 6.001], [4.109, 5.005, 13.486], [8.522, 7.159, 10.638], [10.168, 8.996, 9.693], [8.687, 6.371, 20.054], [9.209, 6.753, 8.367], [0.376, 6.528, 6.549], [5.028, 0.92, 8.617], [9.52, 8.911, 12.282], [9.854, 1.72, 9.032], [5.696, 10.062, 8.117], [9.309, 6.097, 6.919], [1.32, 4.409, 7.53], [2.74, 5.88, 13.219], [7.29, 10.133, 23.025], [6.434, 1.649, 18.776], [2.036, 2.398, 24.791], [5.54, 3.769, 23.316], [6.965, 10.343, 14.99], [10.152, 6.836, 15.139], [3.792, 6.352, 24.418], [2.907, 5.734, 18.005], [2.04, 3.768, 23.318], [4.047, 2.602, 17.461], [9.039, 9.019, 23.318], [3.573, 3.576, 19.157], [5.543, 5.207, 24.842], [7.173, 2.444, 20.717], [0.25, 7.736, 20.688], [7.288, 7.607, 22.834], [0.292, 6.354, 24.418], [0.287, 7.606, 22.834], [9.04, 7.649, 24.791], [5.55, 8.915, 21.216], [2.019, 10.316, 19.036], [5.542, 10.457, 24.841], [0.488, 2.971, 17.263], [0.28, 9.249, 19.31], [3.838, 1.061, 18.831], [7.674, 6.022, 17.612], [2.037, 7.647, 24.793], [0.555, 4.6, 16.171], [2.039, 9.018, 23.32], [7.292, 6.354, 24.418], [3.785, 7.606, 22.835], [7.127, 4.077, 19.269], [0.29, 1.105, 24.416], [0.29, 10.132, 23.028], [0.292, 2.406, 20.597], [5.652, 6.937, 19.701], [1.348, 7.867, 17.065], [2.041, 8.553, 21.162], [0.286, 2.356, 22.832], [2.012, 3.478, 21.264], [1.981, 1.01, 20.635], [7.231, 2.814, 17.374], [7.254, 7.792, 20.622], [9.04, 10.457, 24.842], [3.783, 2.356, 22.832], [3.765, 2.327, 20.742], [0.292, 4.883, 23.029], [2.041, 10.456, 24.842], [10.389, 1.42, 15.857], [5.537, 2.399, 24.787], [2.051, 0.066, 16.898], [3.948, 7.654, 20.694], [2.043, 5.206, 24.843], [3.79, 1.105, 24.416], [9.037, 2.399, 24.787], [3.79, 4.882, 23.028], [5.538, 7.648, 24.79], [9.04, 3.77, 23.316], [2.337, 2.654, 16.577], [7.291, 1.105, 24.414], [3.789, 10.132, 23.028], [7.35, 9.355, 19.288], [5.556, 3.83, 16.953], [5.539, 9.02, 23.317], [5.467, 10.279, 19.392], [7.285, 2.358, 22.831], [5.474, 3.509, 21.248], [9.113, 10.375, 18.732], [9.041, 5.207, 24.842], [9.059, 3.482, 21.172], [7.291, 4.884, 23.026], [9.398, 8.97, 17.042], [8.304, 6.503, 13.072], [5.044, 1.199, 16.206], [5.48, 1.011, 20.952], [3.884, 9.793, 14.724], [9.043, 3.742, 17.76], [1.759, 1.258, 13.895], [5.37, 10.1, 15.779], [0.85, 6.188, 19.652], [3.704, 9.087, 19.262], [0.648, 9.508, 14.911], [7.56, 2.498, 15.314], [5.229, 6.518, 17.2], [8.813, 1.142, 20.271], [9.036, 8.704, 21.235], [0.115, 8.227, 16.129], [8.362, 5.161, 18.791], [8.328, 0.958, 17.164], [0.317, 1.259, 18.647], [0.891, 3.711, 19.076], [1.293, 0.493, 15.429], [7.505, 0.74, 11.759], [8.332, 1.018, 15.231], [8.962, 0.955, 13.711], [3.208, 5.829, 20.622], [2.272, 5.114, 19.372]]}, "structure_after_r2SCAN": {"cell_angstrom": [10.5, 10.5, 30.0], "elements": "Si O O Si Si O O O O Si O O O Si O Si O Si O O O O Si O Si Si Si Si O O Si O O O Si Si Si Si O O O O Si O O O Si O O O O O O O O Si O O O O O O O O O Si O Si O Si O Si O O O Hf O O Hf O Hf Hf Hf O O Hf Hf O Hf O O O Hf O Hf O O O O O Hf Hf O O Hf O Hf O O O O O O Hf Hf O O Hf O O O O O Hf O Hf O O O Hf O Hf O O O Hf Hf O O Hf O O O O O O O O O O V O O O O Sr O O V V O O O V Sr V O O V", "tags": "0111101011101010110111000111001100110100100001010011111111011110001000012122112121212112222112111121222122111121111221221211222222122112121121211111111111111111111111111", "positions_angstrom": [[6.169, 8.598, 8.538], [0.619, 2.753, 11.816], [9.979, 3.279, 9.516], [0.237, 9.142, 11.228], [8.22, 4.837, 13.039], [3.147, 6.063, 6.779], [2.735, 5.895, 11.541], [7.966, 6.501, 6.036], [5.43, 8.175, 9.922], [8.318, 7.734, 12.099], [5.278, 9.38, 17.17], [3.481, 0.656, 8.199], [6.661, 4.358, 13.14], [1.668, 5.991, 7.469], [6.896, 8.55, 12.073], [1.436, 3.488, 6.17], [5.194, 7.828, 14.939], [1.486, 1.447, 12.262], [7.749, 8.847, 8.73], [1.283, 5.142, 13.701], [5.09, 1.282, 10.228], [0.938, 0.031, 11.636], [9.06, 3.06, 6.516], [9.16, 4.525, 7.16], [2.323, 1.757, 8.387], [10.24, 3.857, 10.976], [5.27, 4.796, 12.414], [1.552, 6.434, 10.555], [2.502, 4.258, 5.157], [5.231, 5.897, 5.379], [8.944, 7.974, 9.325], [8.809, 4.101, 11.722], [0.892, 1.212, 8.908], [1.892, 6.64, 8.949], [5.526, 7.804, 11.492], [0.05, 5.292, 14.793], [6.396, 6.218, 6.523], [4.014, 8.284, 13.973], [6.425, 4.864, 7.46], [9.197, 1.808, 7.549], [9.235, 4.477, 14.236], [5.918, 7.503, 7.379], [6.14, 3.351, 6.883], [2.119, 2.193, 6.834], [5.834, 2.175, 7.953], [3.049, 2.83, 9.428], [3.899, 4.96, 5.806], [4.357, 8.462, 12.363], [10.445, 3.09, 5.575], [4.702, 3.563, 6.134], [2.76, 7.24, 13.947], [3.019, 1.683, 11.763], [1.231, 7.861, 11.272], [0.394, 5.328, 10.762], [5.599, 6.198, 11.652], [3.971, 2.424, 10.722], [4.838, 3.631, 11.351], [8.958, 0.932, 10.069], [7.493, 2.953, 6.001], [4.049, 4.976, 13.482], [8.467, 7.142, 10.621], [10.151, 8.974, 9.705], [8.464, 6.329, 19.887], [9.209, 6.753, 8.367], [0.376, 6.528, 6.549], [5.028, 0.92, 8.617], [9.475, 8.863, 12.27], [9.854, 1.72, 9.032], [5.696, 10.062, 8.117], [9.309, 6.097, 6.919], [1.32, 4.409, 7.53], [2.66, 5.81, 13.186], [7.042, 10.082, 22.861], [6.193, 1.624, 18.622], [1.788, 2.346, 24.627], [5.292, 3.718, 23.151], [6.762, 10.284, 14.854], [10.135, 6.852, 14.961], [3.544, 6.301, 24.254], [2.683, 5.702, 17.812], [1.791, 3.716, 23.154], [3.789, 2.538, 17.301], [8.791, 8.968, 23.154], [3.301, 3.524, 18.975], [5.294, 5.156, 24.678], [6.934, 2.41, 20.554], [0.003, 7.669, 20.53], [7.04, 7.556, 22.67], [0.044, 6.303, 24.254], [0.039, 7.555, 22.67], [8.791, 7.598, 24.627], [5.318, 8.861, 21.05], [1.791, 10.251, 18.957], [5.293, 10.406, 24.677], [0.251, 2.94, 17.144], [0.035, 9.182, 19.16], [3.605, 1.023, 18.708], [7.512, 5.968, 17.436], [1.788, 7.596, 24.629], [0.406, 4.662, 16.189], [1.791, 8.967, 23.155], [7.043, 6.303, 24.253], [3.536, 7.555, 22.671], [6.885, 4.063, 19.093], [0.042, 1.054, 24.252], [0.041, 10.081, 22.864], [0.063, 2.367, 20.454], [5.423, 6.885, 19.546], [1.217, 7.957, 16.959], [1.791, 8.507, 20.98], [0.038, 2.304, 22.668], [1.775, 3.439, 21.102], [1.757, 0.956, 20.53], [6.978, 2.759, 17.198], [7.02, 7.747, 20.47], [8.791, 10.406, 24.677], [3.535, 2.304, 22.668], [3.533, 2.295, 20.582], [0.043, 4.832, 22.864], [1.792, 10.405, 24.678], [10.209, 1.369, 15.786], [5.289, 2.348, 24.623], [1.92, 0.052, 16.816], [3.715, 7.599, 20.538], [1.794, 5.155, 24.679], [3.542, 1.054, 24.252], [8.789, 2.348, 24.623], [3.542, 4.831, 22.864], [5.289, 7.597, 24.626], [8.792, 3.718, 23.152], [2.084, 2.584, 16.401], [7.042, 1.054, 24.25], [3.541, 10.08, 22.864], [7.124, 9.303, 19.128], [5.302, 3.778, 16.794], [5.291, 8.968, 23.153], [5.238, 10.234, 19.254], [7.037, 2.307, 22.667], [5.233, 3.477, 21.065], [8.893, 10.316, 18.622], [8.793, 5.156, 24.677], [8.82, 3.453, 20.986], [7.042, 4.833, 22.862], [9.251, 8.996, 16.813], [8.227, 6.465, 13.047], [4.856, 1.171, 16.059], [5.255, 0.965, 20.808], [3.707, 9.778, 14.581], [8.794, 3.651, 17.592], [1.665, 1.341, 13.86], [5.178, 10.06, 15.655], [0.609, 6.146, 19.452], [3.487, 9.041, 19.125], [0.603, 9.545, 14.775], [7.388, 2.412, 15.16], [5.041, 6.444, 17.058], [8.56, 1.093, 20.124], [8.797, 8.661, 21.062], [0.016, 8.264, 15.96], [8.156, 5.099, 18.635], [8.093, 0.887, 17.045], [0.101, 1.21, 18.541], [0.651, 3.674, 18.94], [1.174, 0.537, 15.37], [7.474, 0.66, 11.73], [8.148, 0.917, 15.156], [8.873, 0.801, 13.676], [2.981, 5.778, 20.424], [2.034, 5.09, 19.174]]}, "run_times": ["melt and quench of 2 cells with the learned potential PET-MAD, 64 runs (169 atoms): 2,301 to 7,429 s each on 4 vCPUs (AMD EPYC, Intel Xeon).", "r²SCAN relaxation, 128 runs (169 atoms): 111 to 795 s each on 16 vCPUs (AMD EPYC, Intel Xeon).", "HSE06 single point, 4 runs (169 atoms): 723 to 1,147 s each on 16 vCPUs (AMD EPYC, Intel Xeon)."]}